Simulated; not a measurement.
{"formula": "Sr2PdCuN", "space_group": "P4/mmm", "property": "orbital make-up of the electronic states", "method": {"name": "r²SCAN, with Löwdin's projections of the states", "program": "our DFT code", "known_error": "In our tests on 61 crystals, our DFT code and VASP agreed within 0.05 eV on a centre and 1 point on a share nine times in ten, but another choice of orbitals often changes a share by 10 to 60% of itself, and typically moves a centre by 0.1 eV, or by 0.3 for an early metal's d and 0.7 for a metal's p."}, "notes": ["Our DFT code projects the states on free atoms' orbitals, made orthogonal by Löwdin's method, and our own script averages over energy, so counts and shares are approximate.", "A shell's centre is the mean energy of the middle 80% of its filled states, over all its element's atoms, and its marks are the means around their 10% and 90% points. Its count includes its share of the bonds, so a formally empty shell has one too.", "What a shell has below the lowest energy that is counted, as in the 2s bands of N, O and F, is left out, so its count can be short.", "Energies are from the Fermi level, and states are counted down to −12 eV. A shell may have gaps between its marks, so its centre is a mean and needn't be a level. Weight in a distant band can pull a mark far out, and the centre too.", "Densities of states are of both spins, and are converged to about 5%, except beside narrow peaks and in dips. Those at the Fermi level are averaged over about 0.1 eV, so beside a steep edge they take in its tail.", "The rest of the states lies in shells that aren't named, such as most elements' outer s, or in no orbital, as between the atoms. Most metals' empty p shells aren't projected on, so their neighbours' counts and shares take in part of that weight.", "The empty d shell of Sr is projected on for the shares, and not for the counts.", "The d shell of Sr is wide enough to take in part of the neighbours' states, so its weight at the Fermi level can be too high."], "caution": "The crystal's structure or ground state is in some doubt; see the notes after the results.", "values": {"filled_shells": {"Pd 4d": {"electrons_per_atom": 9.8, "centre_eV": -2.26, "lower_mark_eV": -2.7, "upper_mark_eV": -1.8}, "Cu 3d": {"electrons_per_atom": 9.5, "centre_eV": -3.24, "lower_mark_eV": -4.5, "upper_mark_eV": -1.7}, "N 2p": {"electrons_per_atom": 4.7, "centre_eV": -2.95, "lower_mark_eV": -5.4, "upper_mark_eV": -0.6}}, "states_at_the_fermi_level_per_eV_per_atom": 0.18, "mean_states_per_eV_per_atom_in_ranges_from_the_fermi_level": {"−1.5 to 0 eV": 0.48, "−0.3 to 0 eV": 0.22, "0 to 0.3 eV": 0.15, "0 to 1.5 eV": 0.36}, "shares_at_the_fermi_level_percent": {"N 2p": 34, "Sr 4d": 28, "Cu 3d": 18, "Pd 4d": 1, "the rest": 19}, "states_at_the_fermi_level_per_eV_per_atom_of_its_element": {"Sr 4d": 0.13, "Pd 4d": 0.009, "Cu 3d": 0.17, "N 2p": 0.31}}, "structure": {"cell": {"a": 5.293, "c": 3.7}, "sites": [["Sr", "2e", 0, 0.5, 0.5], ["Pd", "1a", 0, 0, 0], ["Cu", "1c", 0.5, 0.5, 0], ["N", "1d", 0.5, 0.5, 0.5]], "relaxed_in": "r²SCAN", "starting_structure": "a calculated one from the Alexandria database"}, "ground_state": {"method": "r²SCAN", "program": "our DFT code", "energy_above_hull_meV_per_atom": 73, "magnetic_order": "none"}, "notes_on_the_results": {"notes": ["Within 1.5 eV of the Fermi level the density of states, per eV and atom and averaged over about 0.1 eV, is highest (0.74) at the lower end of that range. Within 1.5 eV of the Fermi level it is lowest (0.13) at +0.10 eV.", "The remaining notes are on the crystal's structure and ground state.", "The ground state's bands, in r²SCAN, touch or overlap only slightly, and that functional can close a real gap."]}, "run_times": {"this_property": ["Our DFT code, r²SCAN single point with density of states, 2 runs (5 atoms, 490 k-points, 3,042-point k-mesh for the density of states): 28 to 29 s each on 4 vCPUs (AMD EPYC).", "Of these, the runs added for the analysis of the shells (methods run: r²SCAN) used 1.9 vCPU-minutes.", "Of these, the runs added for the analysis of the Fermi level (methods run: r²SCAN) used 1.9 vCPU-minutes.", "A calculation may also rest on runs that weren't added for it."]}}